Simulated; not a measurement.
{"formula": "Sr7CaMn3Ti5O24", "space_group": "Cm", "property": "band gap", "method": {"name": "HSE06, without phonons or spin–orbit coupling", "program": "dft", "known_error": "In our tests on 44 magnetic insulators of 3d metals, HSE06 missed the measured gap, mostly an edge of absorption, by 0.7 eV on average, and was usually too wide."}, "notes": ["The remaining notes are on the crystal's structure and ground state.", "r²SCAN+U can choose the wrong magnetic order, or give one to a crystal that really has none."], "structure": {"cell": {"a": 10.941, "b": 10.918, "c": 7.707, "beta": 90.02}, "sites": [["Sr", "2a", 0, 0, 0], ["Sr", "2a", -0.0009, 0, 0.4917], ["Sr", "2a", 0.4951, 0, 0.4925], ["Sr", "4b", 0.2473, 0.2485, -0.0001], ["Sr", "4b", 0.2464, 0.2488, 0.4918], ["Ca", "2a", 0.4921, 0, 0.0075], ["Mn", "2a", 0.2475, 0, 0.2455], ["Mn", "4b", 0.4969, 0.2492, 0.2454], ["Ti", "2a", 0.2476, 0, 0.7474], ["Ti", "2a", 0.7456, 0, 0.2455], ["Ti", "2a", 0.7456, 0, 0.747], ["Ti", "4b", 0.497, 0.2489, 0.7476], ["O", "2a", 0.2579, 0, 0.4901], ["O", "2a", 0.2378, 0, 1.001], ["O", "2a", 0.7238, 0, 0.9967], ["O", "2a", 0.7628, 0, 0.4934], ["O", "4b", 0.1196, 0.3731, 0.2622], ["O", "4b", 0.1226, 0.3741, 0.7265], ["O", "4b", 0.1231, 0.125, 0.2562], ["O", "4b", 0.1231, 0.1251, 0.7368], ["O", "4b", 0.3725, 0.3747, 0.7638], ["O", "4b", 0.3738, 0.1233, 0.7583], ["O", "4b", 0.3738, 0.3727, 0.2273], ["O", "4b", 0.3748, 0.1223, 0.2289], ["O", "4b", 0.511, 0.2437, 1.0004], ["O", "4b", 0.4829, 0.253, 0.4901]], "relaxed_in": "r²SCAN+U (U = 1.7 eV on Mn and 1.4 eV on Ti)", "starting_structure": "a calculated one from the Materials Project"}, "values": {"band_gap_eV": 2.05, "gap_type": null, "least_direct_gap_eV": null, "sizes_of_the_largest_moments_within_atomic_spheres_μB": {"Mn": 2.58}}, "ground_state": {"method": "r²SCAN+U", "program": "dft", "energy_above_hull_meV_per_atom": 18, "band_gap_eV": 1.01, "magnetic_order": "antiferromagnetic"}, "notes_on_the_results": {"notes": ["Whether the gap is direct is left open, since the calculated cell, of 80 atoms, is nearly 8 copies of a smaller one, whose bands it folds together."]}, "run_times": {"this_property": ["HSE06 single point with band energies (80 atoms, 9 k-points, bands at 1 k-point, spin-polarised): 2.2 min on 32 vCPUs (AMD EPYC)."]}}